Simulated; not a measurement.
{"material": "amorphous Si₀.₇Zr₀.₃O₁.₄₅N₀.₃₆ on monolayer WSe₂", "family": "amorphous insulators on monolayer channels", "design": {"channel": "WSe2", "host": "Si", "guest": "Zr", "share": 0.3, "nitrogen": 0.2}, "what": "one cell of amorphous Si₀.₇Zr₀.₃O₁.₄₅N₀.₃₆", "formula": "Zr12N14O59Si28", "method": "Quenched from the melt with the learned potential PET-MAD, which also gave the vibrations, and relaxed with its cell in r²SCAN (our DFT code). The gap with vibrations is from one snapshot, so its difference from the gap at rest is noisy. A gap is at Γ. It passes over one filled level for every 20 anions, and up to as many empty ones that are spread over fewer than ten atoms. The optical permittivity is from r²SCAN in VASP.", "check_against_measurements": {"summary": "This method failed its check, against 20 barriers for holes by photoemission on MoS₂ and WS₂ of one or more layers. A change of insulator was 1.31 eV off (root mean square), where 0.5 was allowed and predicting no change gives 1.28. The values were 1.0 eV off, and the worst, one each of TiO₂ and ZnO, 2.5 eV. Three changes of channel on silica were 0.95 eV off, against 0.57. Six conduction edges by internal photoemission were from 0.4 eV too low to 1.4 eV too high. These figures are from before hydrogen was tethered to the anions in the melt. The channel's gap, which the barrier for electrons subtracts, is unchecked, as are the density, the permittivity and the bonds.", "properties": {}}, "caveats": ["By our own rule, a cell is partly crystallised if its cations' strongest Bragg peak is over half a perfect crystal's. Glassy ones have 0.15 to 0.4 of it, and some lie between.", "The hybrid's gaps of these glasses can miss those of real films by about 2 eV either way. Silica's is 9.9 eV against a measured 8.9 (Afanas'ev and Stesmans, 2000)."], "quench_ps": 13.8, "partly_crystallised": false, "density_g_cm3": 2.896, "optical_permittivity_zz": 2.747, "gap_ev": {"r2scan": 4.244, "hse06": 4.906, "dielectric_dependent_pbe0": 6.675, "dielectric_dependent_pbe0_with_vibrations": 6.643}, "cations": {"Si": {"anions_around": 3.964, "median_bond_angstrom": 1.641}, "Zr": {"anions_around": 5.417, "median_bond_angstrom": 2.111}}, "largest_force_left_ev_angstrom": 0.039, "structure_from_learned_potential": {"lattice_angstrom": [[11.971, 0.0, 0.0], [0.0, 11.971, 0.0], [0.0, 0.0, 11.971]], "sites_fractional": [["O", 0.8642, 0.8438, 0.6976], ["O", 0.2748, 0.2789, 0.9698], ["O", 0.584, 0.0611, 0.4254], ["O", 0.1221, 0.4339, 0.9174], ["Si", 0.6103, 0.8322, 0.8537], ["Si", 0.5198, 0.0542, 0.5407], ["Si", 0.8387, 0.8295, 0.2229], ["Si", 0.7539, 0.6159, 0.4623], ["O", 0.9856, 0.9659, 0.5729], ["O", 0.1057, 0.788, 0.662], ["N", 0.769, 0.4795, 0.223], ["Si", 0.1895, 0.916, 0.013], ["O", 0.3409, 0.7052, 0.5602], ["N", 0.5898, 0.6166, 0.1285], ["O", 0.9787, 0.6141, 0.6986], ["Zr", 0.7419, 0.0686, 0.026], ["Si", 0.4517, 0.6276, 0.8519], ["O", 0.8536, 0.5363, 0.4275], ["O", 0.1841, 0.4158, 0.3864], ["Si", 0.7349, 0.362, 0.1467], ["O", 0.8196, 0.8571, 0.3521], ["Si", 0.8877, 0.4777, 0.3053], ["O", 0.1893, 0.0448, 0.9689], ["Si", 0.0385, 0.6761, 0.1972], ["O", 0.613, 0.3198, 0.1907], ["O", 0.1851, 0.117, 0.1924], ["Si", 0.1195, 0.0899, 0.3064], ["O", 0.6656, 0.6263, 0.3619], ["O", 0.3417, 0.4843, 0.5367], ["O", 0.5473, 0.2326, 0.0043], ["O", 0.3995, 0.2579, 0.1708], ["N", 0.3504, 0.6326, 0.9544], ["O", 0.4406, 0.8073, 0.099], ["Si", 0.58, 0.2319, 0.8696], ["O", 0.1993, 0.1409, 0.4052], ["N", 0.6639, 0.1172, 0.8684], ["N", 0.7585, 0.7226, 0.1827], ["O", 0.2084, 0.9494, 0.5795], ["O", 0.8621, 0.3404, 0.9206], ["Si", 0.8875, 0.2219, 0.2705], ["Zr", 0.2959, 0.165, 0.0835], ["Zr", 0.3357, 0.2286, 0.6948], ["O", 0.2212, 0.8966, 0.1457], ["Zr", 0.3265, 0.8584, 0.5137], ["O", 0.7854, 0.5223, 0.8224], ["O", 0.3857, 0.0757, 0.3252], ["O", 0.4039, 0.1346, 0.5352], ["O", 0.6531, 0.896, 0.9734], ["Zr", 0.1001, 0.4076, 0.2419], ["O", 0.5771, 0.911, 0.244], ["Zr", 0.2001, 0.5528, 0.0008], ["Si", 0.7552, 0.4123, 0.8871], ["Zr", 0.9628, 0.2366, 0.9964], ["O", 0.4162, 0.5852, 0.728], ["N", 0.0765, 0.6603, 0.0618], ["O", 0.3055, 0.8566, 0.3385], ["O", 0.4661, 0.9295, 0.5544], ["Si", 0.2814, 0.379, 0.4701], ["Si", 0.1834, 0.8546, 0.272], ["O", 0.0573, 0.2984, 0.1137], ["Zr", 0.6216, 0.804, 0.1165], ["Si", 0.0335, 0.734, 0.951], ["O", 0.6548, 0.3405, 0.8343], ["Si", 0.0986, 0.6648, 0.72], ["O", 0.7781, 0.94, 0.1591], ["N", 0.4845, 0.77, 0.8736], ["O", 0.1211, 0.6794, 0.8568], ["Zr", 0.4156, 0.951, 0.2183], ["O", 0.1424, 0.7279, 0.2746], ["N", 0.0854, 0.2125, 0.8682], ["O", 0.4754, 0.4317, 0.0619], ["Si", 0.1448, 0.0882, 0.8372], ["Si", 0.0935, 0.9233, 0.6479], ["O", 0.8106, 0.0374, 0.7187], ["O", 0.7911, 0.1457, 0.331], ["Si", 0.6731, 0.0494, 0.7456], ["O", 0.3659, 0.2981, 0.3938], ["N", 0.8884, 0.0616, 0.9663], ["O", 0.2497, 0.2883, 0.5639], ["O", 0.9954, 0.137, 0.2871], ["Si", 0.1813, 0.3196, 0.8791], ["Si", 0.5043, 0.3093, 0.11], ["Zr", 0.7235, 0.9999, 0.3613], ["Si", 0.3353, 0.167, 0.4127], ["Si", 0.6958, 0.6036, 0.2226], ["Si", 0.8562, 0.9515, 0.615], ["O", 0.4748, 0.2327, 0.7873], ["O", 0.7461, 0.6585, 0.5836], ["N", 0.82, 0.2446, 0.1339], ["O", 0.5987, 0.0986, 0.6418], ["Si", 0.3252, 0.5863, 0.6251], ["O", 0.4039, 0.0371, 0.0838], ["N", 0.9338, 0.347, 0.3154], ["Si", 0.3864, 0.7695, 0.978], ["N", 0.9104, 0.7592, 0.8927], ["N", 0.9956, 0.5533, 0.2522], ["O", 0.6907, 0.733, 0.8232], ["O", 0.258, 0.1037, 0.7648], ["Si", 0.5715, 0.5201, 0.0299], ["O", 0.2115, 0.4842, 0.146], ["O", 0.6951, 0.4351, 0.0218], ["O", 0.6184, 0.9261, 0.7582], ["O", 0.1093, 0.9537, 0.3244], ["Zr", 0.9231, 0.9268, 0.8537], ["O", 0.0667, 0.8692, 0.9807], ["O", 0.2555, 0.348, 0.7707], ["Zr", 0.8279, 0.6704, 0.753], ["O", 0.2003, 0.5874, 0.676], ["O", 0.284, 0.8515, 0.946], ["O", 0.5555, 0.5526, 0.9001], ["O", 0.9648, 0.7937, 0.1946], ["O", 0.7672, 0.9704, 0.5201], ["N", 0.0703, 0.9828, 0.7767]]}, "structure_after_r2scan": {"lattice_angstrom": [[12.283, -0.199, -0.601], [-0.199, 11.946, -0.332], [-0.601, -0.332, 11.849]], "sites_fractional": [["O", 0.8513, 0.8259, 0.6978], ["O", 0.2701, 0.2765, 0.0118], ["O", 0.5513, 0.0265, 0.4091], ["O", 0.1382, 0.4327, 0.9228], ["Si", 0.6062, 0.8284, 0.8475], ["Si", 0.5079, 0.0436, 0.5336], ["Si", 0.8534, 0.8453, 0.2231], ["Si", 0.7521, 0.5954, 0.4588], ["O", 0.9606, 0.9459, 0.5747], ["O", 0.0814, 0.7765, 0.665], ["N", 0.7915, 0.4978, 0.2059], ["Si", 0.205, 0.9165, 0.0104], ["O", 0.3075, 0.7144, 0.5693], ["N", 0.614, 0.6233, 0.1066], ["O", 0.9587, 0.6012, 0.7025], ["Zr", 0.7545, 0.0653, 0.0251], ["Si", 0.4413, 0.625, 0.8589], ["O", 0.8665, 0.5548, 0.4254], ["O", 0.1694, 0.3928, 0.3897], ["Si", 0.7505, 0.3695, 0.1376], ["O", 0.8573, 0.9321, 0.3317], ["Si", 0.9035, 0.4934, 0.3051], ["O", 0.2032, 0.0448, 0.9729], ["Si", 0.0478, 0.6828, 0.2018], ["O", 0.6361, 0.338, 0.1878], ["O", 0.1708, 0.1555, 0.193], ["Si", 0.1143, 0.1064, 0.2975], ["O", 0.6641, 0.5978, 0.3513], ["O", 0.3219, 0.4995, 0.5316], ["O", 0.5576, 0.2264, 0.002], ["O", 0.4341, 0.2655, 0.1788], ["N", 0.3564, 0.6357, 0.9664], ["O", 0.4604, 0.8168, 0.1137], ["Si", 0.5809, 0.2139, 0.8674], ["O", 0.1998, 0.1415, 0.4106], ["N", 0.6714, 0.1101, 0.8655], ["N", 0.7555, 0.7451, 0.2284], ["O", 0.178, 0.9391, 0.5812], ["O", 0.8512, 0.3295, 0.901], ["Si", 0.8859, 0.2304, 0.2691], ["Zr", 0.31, 0.1631, 0.1195], ["Zr", 0.3258, 0.2161, 0.705], ["O", 0.2426, 0.909, 0.1462], ["Zr", 0.3024, 0.8646, 0.5226], ["O", 0.7684, 0.5116, 0.8157], ["O", 0.3665, 0.1018, 0.2993], ["O", 0.4031, 0.131, 0.526], ["O", 0.6524, 0.9034, 0.9656], ["Zr", 0.1015, 0.4166, 0.2365], ["O", 0.6155, 0.9434, 0.2287], ["Zr", 0.2084, 0.5591, 0.0154], ["Si", 0.7449, 0.4002, 0.8749], ["Zr", 0.9586, 0.2339, 0.9789], ["O", 0.3872, 0.5911, 0.7328], ["N", 0.0821, 0.6596, 0.0669], ["O", 0.3141, 0.8862, 0.3507], ["O", 0.4467, 0.9308, 0.5696], ["Si", 0.2732, 0.3785, 0.4775], ["Si", 0.1984, 0.8767, 0.2667], ["O", 0.0407, 0.3199, 0.1007], ["Zr", 0.6384, 0.8096, 0.108], ["Si", 0.0379, 0.7285, 0.953], ["O", 0.6388, 0.326, 0.8217], ["Si", 0.0795, 0.6544, 0.7197], ["O", 0.7949, 0.9179, 0.1203], ["N", 0.4883, 0.766, 0.8849], ["O", 0.1168, 0.6725, 0.8593], ["Zr", 0.449, 0.9652, 0.2381], ["O", 0.1556, 0.7499, 0.2754], ["N", 0.0889, 0.2077, 0.8746], ["O", 0.4901, 0.4274, 0.0504], ["Si", 0.1434, 0.0831, 0.8423], ["Si", 0.073, 0.9105, 0.6506], ["O", 0.8025, 0.0201, 0.7181], ["O", 0.7903, 0.1615, 0.3318], ["Si", 0.6708, 0.0367, 0.7402], ["O", 0.3581, 0.3053, 0.4051], ["N", 0.8948, 0.0585, 0.9654], ["O", 0.2559, 0.2989, 0.579], ["O", 0.9899, 0.146, 0.2851], ["Si", 0.1904, 0.3115, 0.9033], ["Si", 0.5237, 0.3111, 0.1059], ["Zr", 0.7263, 0.0135, 0.3656], ["Si", 0.3309, 0.1723, 0.4092], ["Si", 0.7081, 0.611, 0.2195], ["Si", 0.8385, 0.9292, 0.6149], ["O", 0.4712, 0.1921, 0.7843], ["O", 0.7342, 0.6291, 0.5823], ["N", 0.8185, 0.2419, 0.1246], ["O", 0.6064, 0.089, 0.6278], ["Si", 0.2954, 0.5942, 0.6257], ["O", 0.4203, 0.0395, 0.1027], ["N", 0.9357, 0.3598, 0.311], ["Si", 0.3977, 0.7742, 0.9881], ["N", 0.9119, 0.7516, 0.8968], ["N", 0.013, 0.565, 0.2633], ["O", 0.6848, 0.7305, 0.8191], ["O", 0.2426, 0.0943, 0.7637], ["Si", 0.5805, 0.5152, 0.0145], ["O", 0.2185, 0.4971, 0.1628], ["O", 0.6992, 0.4312, 0.0081], ["O", 0.6077, 0.9158, 0.7477], ["O", 0.1115, 0.9687, 0.2955], ["Zr", 0.9234, 0.918, 0.8573], ["O", 0.0815, 0.8648, 0.9807], ["O", 0.2729, 0.3278, 0.8067], ["Zr", 0.8153, 0.6577, 0.7563], ["O", 0.1741, 0.5817, 0.6668], ["O", 0.2964, 0.8521, 0.9493], ["O", 0.543, 0.543, 0.8856], ["O", 0.9638, 0.7866, 0.196], ["O", 0.745, 0.9378, 0.5136], ["N", 0.061, 0.9747, 0.7818]]}, "run_times": ["r²SCAN and HSE06 on the channel in our DFT code, 2 runs (3 to 12 atoms): 24 to 45 s each on 16 vCPUs (AMD EPYC, Intel Xeon).", "melt, quench and vibrations of the glass with PET-MAD, 6 runs (113 atoms): 938 to 1,040 s each on 4 vCPUs (Intel Xeon).", "r²SCAN relaxation of the glass in our DFT code, 6 runs (113 atoms): 189 to 367 s each on 16 vCPUs (AMD EPYC).", "levels of the glass in our DFT code, once with HSE06 and twice with dielectric-dependent PBE0, 6 runs (113 atoms): 261 to 456 s each on 16 vCPUs (AMD EPYC, Intel Xeon).", "melt and quench of the film with PET-MAD, 16 runs (144 atoms): 1,112 to 2,999 s each on 4 vCPUs (AMD EPYC, Intel Xeon).", "relaxation of the sheet on the film with PET-MAD and D3, 16 runs (180 atoms): 383 to 967 s each on 4 vCPUs (AMD EPYC, Intel Xeon).", "r²SCAN+rVV10 relaxation of the stack in our DFT code, 16 runs (180 atoms): 77 to 222 s each on 16 vCPUs (AMD EPYC, Intel Xeon)."]}